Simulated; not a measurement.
{"formula": "Ag4F3", "space_group": "Amm2", "property": "plasma frequency and Fermi velocity", "method": {"name": "r²SCAN", "program": "The DFT code and BoltzTraP2 26.3.1", "known_error": "In our tests on 28 metals, its plasma frequencies missed the measured ones by 13% in the median and were mostly too high, most of all in the magnets Fe and FeSn, at 1.7 and 2.6 times the measured."}, "notes": ["BoltzTraP2 interpolated the bands from 872 irreducible k-points. The sums over the Fermi surface are at 300 K, without spin–orbit coupling. The plasma frequency is Drude's, unscreened. All electrons are taken to have one mean free path λ, which isn't calculated. Correlations that make electrons heavier are left out."], "caution": "The crystal's structure or ground state is in some doubt; see the notes after the results.", "structure": {"cell": {"a": 3.353, "b": 3.105, "c": 19.534}, "sites": [["Ag", "2a", 0, 0, 0], ["Ag", "2a", 0, 0, 0.2549], ["Ag", "2b", 0.5, 0, 0.4135], ["Ag", "2b", 0.5, 0, 0.5882], ["F", "2a", 0, 0, 0.1303], ["F", "2a", 0, 0, 0.8615], ["F", "2b", 0.5, 0, 0.7336]], "relaxed_in": "r²SCAN", "starting_structure": "a calculated one from the Alexandria database"}, "values": {"plasma_frequency_eV": 2.81, "rms_fermi_velocity_1e5_m_per_s": 4.18, "resistivity_times_mean_free_path_1e-16_ohm_m2": 30.4, "lowest_plasma_frequency_eV": 0.48, "highest_plasma_frequency_eV": 3.7, "resistivity_times_mean_free_path_along_best_axis_1e-16_ohm_m2": 17.9, "resistivity_times_mean_free_path_along_worst_axis_1e-16_ohm_m2": 738}, "ground_state": {"method": "r²SCAN", "program": "dft", "energy_above_hull_meV_per_atom": 72, "magnetic_order": "none", "kind_of_order_is_decided_in_this_method": false}, "notes_on_the_results": {"notes": ["The plasma frequency is 3.70 eV along b, 3.12 along a and 0.48 along c, with a root mean square of 2.81. On their own k-mesh, these sums have 0.25 states per eV and atom at the Fermi level.", "The resistivity times λ is 17.9 × 10⁻¹⁶ Ω m² along b, 24.1 along a and 738 along c, with a harmonic mean of 30.4.", "The remaining notes are on the crystal's structure and ground state.", "Another structure of this formula, one from our own calculations in space group Cm, lies 67 meV per atom below the crystal."]}, "run_times": {"this_property": ["r²SCAN single point with band energies (7 atoms, 560 k-points, bands at 144 k-points): 27 s on 4 vCPUs (AMD EPYC).", "r²SCAN single point with band energies, 4 runs (7 atoms, 560 k-points): from 12 s (bands at 320 k-points) to 20 s (bands at 872 k-points) on 16 vCPUs (AMD EPYC), summing to 60 s.", "BoltzTraP2, band interpolation and Boltzmann transport, 3 runs (7 atoms, 3 bands): from 4 s (144 irreducible k-points) to 7 s (872 irreducible k-points) on 4 vCPUs (AMD EPYC), summing to 15 s.", "Together these used 19 vCPU-minutes."]}}